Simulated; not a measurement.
{"formula": "C7H5BF2O3", "space_group": "P2_1/c", "property": "effective masses", "method": {"name": "r²SCAN+rVV10 without spin–orbit coupling or phonons, as the bare bands' conductivity masses, averaged over each edge's carriers at 300 K", "program": "The DFT code and BoltzTraP2 26.3.1"}, "notes": ["A carrier's mass is the harmonic mean over directions.", "The distance to the next band is the least at one k-point, among the states within 0.1 eV of the edge.", "Values are capped at 50 mₑ. A heavier mass is only rough, and the interpolation's noise can make it far too light.", "Coordinates of k are in the reciprocal axes of the conventional cell.", "The remaining notes are on the crystal's structure and ground state.", "In a crystal of molecules, the gap in r²SCAN+rVV10 was typically 35 to 45% narrower than by G₀W₀ in our tests."], "structure": {"cell": {"a": 7.541, "b": 9.761, "c": 9.545, "beta": 92.34}, "sites": [["C", "4e", 0.1482, 0.1432, 0.3707], ["C", "4e", 0.1513, 0.002, 0.3739], ["C", "4e", 0.2364, 0.2197, 0.4768], ["C", "4e", 0.2368, 0.1308, 0.9737], ["C", "4e", 0.2406, 0.5705, 0.9831], ["C", "4e", 0.3272, 0.1487, 0.5842], ["C", "4e", 0.3287, 0.0067, 0.5862], ["H", "4e", 0.0768, 0.1982, 0.2874], ["H", "4e", 0.0816, 0.5554, 0.7916], ["H", "4e", 0.1869, 0.6044, 0.3699], ["H", "4e", 0.2687, 0.7346, 0.6905], ["H", "4e", 0.3062, 0.0765, 0.0611], ["B", "4e", 0.2352, 0.7322, 0.9851], ["O", "4e", 0.1631, 0.066, 0.8781], ["O", "4e", 0.1944, 0.7053, 0.36], ["O", "4e", 0.266, 0.6884, 0.5998], ["F", "4e", 0.4184, 0.216, 0.6854], ["F", "4e", 0.4242, 0.5539, 0.1903]], "relaxed_in": "r²SCAN+rVV10", "starting_structure": "a measured one from the Crystallography Open Database"}, "values": {"electron_mass_mₑ": 5.9, "electron_masses_by_direction_mₑ": {"along a": 3.3, "along b": 5.0, "normal to the ab plane": "over 50"}, "electron_density_of_states_mass_mₑ": 8.8, "effective_density_of_conduction_states_at_300_K_per_cm3": 6.5e+20, "conduction_bottom_at": "zone-boundary point k = (0, 0, 0.5)", "distance_to_the_next_conduction_band_eV": 0.0, "hole_mass_mₑ": 3.4, "hole_masses_by_direction_mₑ": {"at 3° from a": 1.5, "at 3° from the normal to the ab plane": 9.3, "along b": 11}, "hole_density_of_states_mass_mₑ": 3.9, "effective_density_of_valence_states_at_300_K_per_cm3": 2e+20, "valence_top_at": "zone-boundary point k = (0.5, 0, 0)", "distance_to_the_next_valence_band_eV": 0.0}, "ground_state": {"method": "r²SCAN+rVV10", "program": "dft", "energy_above_hull_meV_per_atom": 339, "magnetic_order": "none"}, "notes_on_the_results": {"notes": ["Electrons, whose edge lies at the zone-boundary point k = (0, 0, 0.5): 3.34 mₑ along a, 4.96 along b and 130 normal to the ab plane, with a harmonic mean of 5.89. Their density-of-states mass, with all bands and valleys, is 8.79 mₑ. Two bands meet at the edge, to within 5 meV.", "The remaining notes are on the crystal's structure and ground state.", "Its volume ends 8% smaller than in the measured structure from which it began. The calculation leaves out thermal and zero-point expansion."], "on_the_method": {"known_error": "We have no test on crystals of molecules or on bands as narrow as its electrons' and holes', whose masses depend strongly on the functional, and whose real carriers often hop as small polarons."}}, "run_times": {"this_property": ["r²SCAN+rVV10 single point with band energies, 6 runs (72 atoms, 16 k-points): from 10 s (bands at 1 k-point) to 3.1 min (bands at 320 k-points) on 16 vCPUs (Intel Xeon), summing to 9.4 min.", "BoltzTraP2, band interpolation and Boltzmann transport (72 atoms, 8 bands, 430 irreducible k-points): 5 s on 4 vCPUs (AMD EPYC).", "Together these used 2.5 vCPU-hours."]}}